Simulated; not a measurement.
{"formula": "TlInI2", "space_group": "Amm2", "property": "band gap under pressure", "method": {"name": "r²SCAN+rVV10, from cells of slightly less and more volume with the shape and atoms relaxed, at 0 K", "program": "our DFT code", "known_error": "In our tests of r²SCAN on nine mostly stiff crystals without moments, the gap's dE/d ln V was on average 1.0 eV from the measured one and its dE/dP 7 meV per GPa, though a soft crystal's error per GPa can be many times that."}, "notes": ["The slopes leave out spin–orbit coupling, which can change them.", "The remaining notes are on the crystal's structure and ground state.", "Without spin–orbit coupling, the gap in r²SCAN+rVV10 of a halide of Tl or Pb is typically about 10% too narrow.", "With spin–orbit coupling a gap in r²SCAN+rVV10 is usually too narrow, so it needn't be nearer the real one than the gap without."], "structure": {"cell": {"a": 4.897, "b": 4.741, "c": 12.842}, "sites": [["Tl", "2a", 0, 0, 0], ["In", "2b", 0.5, 0, 0.2032], ["I", "2a", 0, 0, 0.7331], ["I", "2b", 0.5, 0, 0.445]], "relaxed_in": "r²SCAN+rVV10", "starting_structure": "a guess, made by putting other elements into another crystal's structure, and relaxing or resizing it with learned potentials"}, "values": {"gap_slope_with_pressure_meV_per_GPa": -74.9, "gap_slope_with_log_volume_eV": 1.42, "least_direct_gap_slope_with_log_volume_eV": 1.45, "hydrostatic_bulk_modulus_GPa": 18.9}, "ground_state": {"method": "r²SCAN+rVV10", "program": "our DFT code", "energy_above_hull_meV_per_atom": 0, "band_gap_eV": 1.75, "band_gap_with_spin_orbit_eV": 1.34, "magnetic_order": "none"}, "notes_on_the_results": {"notes": ["With 2% less and more volume (steps of 0.02 in ln V), and the shape and atoms relaxed, the pressure changes by +0.40 and −0.36 GPa, which is a bulk modulus of 18.9 GPa. Each 1% of volume changes a by 0.42%, b by 0.23% and c by 0.35%.", "The r²SCAN+rVV10 gap changes by −27 meV when squeezed and by +30 meV when stretched, so dE/d ln V is 1.42 eV and dE/dP is −74.9 meV per GPa.", "The least direct gap changes by −27 meV when squeezed and by +31 meV when stretched, so its dE/d ln V is 1.45 eV and its dE/dP is −76.4 meV per GPa.", "The remaining notes are on the crystal's structure and ground state.", "An estimate puts this formula's other structure higher. It rests on a stored DFT result in VASP's r²SCAN+rVV10, shifted by a fit to the scale of our DFT code's r²SCAN+rVV10. Only the shift depends on a structure that a learned potential relaxed."]}, "run_times": {"this_property": ["Our DFT code, r²SCAN+rVV10 relaxation in a fixed cell, 6 runs (4 atoms, 270 k-points): from 15 s (1 step) to 37 s (3 steps) on 4 vCPUs (Intel Xeon), summing to 2.5 min.", "Our DFT code, r²SCAN+rVV10 single point with band energies, 3 runs (4 atoms, 75 k-points, bands at 49 k-points): 9 s each on 4 vCPUs (Intel Xeon), summing to 27 s.", "Together these used 12 vCPU-minutes."]}}